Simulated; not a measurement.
{"formula": "Zr2AgSn", "space_group": "P4/mmm", "property": "plasma frequency and Fermi velocity", "method": {"name": "r²SCAN", "program": "The DFT code and BoltzTraP2 26.3.1", "known_error": "In our tests on 28 metals, its plasma frequencies missed the measured ones by 13% in the median and were mostly too high, most of all in the magnets Fe and FeSn, at 1.7 and 2.6 times the measured."}, "notes": ["BoltzTraP2 interpolated the bands from 1452 irreducible k-points. The sums over the Fermi surface are at 300 K, without spin–orbit coupling. The plasma frequency is Drude's, unscreened. All electrons are taken to have one mean free path λ, which isn't calculated. Correlations that make electrons heavier are left out."], "values": {"plasma_frequency_eV": 4.27, "rms_fermi_velocity_1e5_m_per_s": 4.22, "resistivity_times_mean_free_path_1e-16_ohm_m2": 12.1, "lowest_plasma_frequency_eV": 3.85, "highest_plasma_frequency_eV": 4.46, "resistivity_times_mean_free_path_along_best_axis_1e-16_ohm_m2": 11.4, "resistivity_times_mean_free_path_along_worst_axis_1e-16_ohm_m2": 14.0}, "structure": {"cell": {"a": 4.432, "c": 4.269}, "sites": [["Zr", "2e", 0, 0.5, 0.5], ["Ag", "1a", 0, 0, 0], ["Sn", "1c", 0.5, 0.5, 0]], "relaxed_in": "r²SCAN", "starting_structure": "a calculated one from the Alexandria database"}, "ground_state": {"method": "r²SCAN", "program": "dft", "energy_above_hull_meV_per_atom": 126, "magnetic_order": "none"}, "notes_on_the_results": {"notes": ["The plasma frequency is 4.46 eV in the ab plane and 3.85 along c, with a root mean square of 4.27. On their own k-mesh, these sums have 0.82 states per eV and atom at the Fermi level.", "The resistivity times λ is 11.4 × 10⁻¹⁶ Ω m² in the ab plane and 14.0 along c, with a harmonic mean of 12.1."]}, "run_times": {"this_property": ["r²SCAN single point with band energies, 6 runs (4 atoms, 588 k-points): from 7 s (bands at 231 k-points) to 16 s (bands at 320 k-points) on 4 vCPUs (AMD EPYC), summing to 73 s.", "r²SCAN single point with band energies (4 atoms, 588 k-points, bands at 1,452 k-points): 10 s on 16 vCPUs (AMD EPYC).", "BoltzTraP2, band interpolation and Boltzmann transport, 4 runs (4 atoms, 5 bands): from 4 s (231 irreducible k-points) to 15 s (1,452 irreducible k-points) on 4 vCPUs (Intel Xeon), summing to 30 s.", "Together these used 9.5 vCPU-minutes."]}}